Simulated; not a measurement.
{"formula": "YCuTeS", "space_group": "P2_1/c", "property": "point defect", "of": {"defect": "S vacancy"}, "method": {"name": "DD-RSH-CAM supercell at one k-point, with the atoms held where r²SCAN left them after a search in PBEsol, and corrected for its size", "program": "VASP 6.6.1, with our DFT code for the band gap and the permittivities, and pydefect 0.10.1 for the correction", "known_error": "Seven anion vacancies' levels were 0.2 eV from measured ones on average."}, "notes": ["Charges from +2 to 0 were calculated, in a supercell of 48 atoms whose images lie 9.7 Å apart. There, at one mean-value k-point, away from Γ, VASP relaxed seven defect structures with PBEsol, and then, with r²SCAN, the best at each charge that the defect held. A relaxation stops, often at its first step in the second functional, once it is predicted to gain under 4 meV more in the first or 8 meV in the second, and that gain is counted. One that runs out of steps may have up to 50 meV left. The size correction (after Kumagai and Oba) uses a static permittivity of 20 to 37 by axis.", "Only the nearest neighbours are listed, so longer bonds may be left out.", "The remaining notes are on the crystal's structure and ground state.", "r²SCAN puts Cu's and Ag's filled d levels too high, so such a compound's gap is typically 0.6 to 1.1 eV too narrow, and can close.", "With spin–orbit coupling a gap in r²SCAN is usually too narrow, so it needn't be nearer the real one than the gap without."], "caution": "Some of these results are doubtful; see the notes after them.", "values": {"host_band_gap_eV": 1.17, "stable_charges": [2, 0], "further_charges_may_be_stable": true, "transition_levels": [{"charges": "+2/0", "above_valence_band_eV": 0.6, "below_conduction_band_eV": 0.57}]}, "structure": {"cell": {"a": 6.309, "b": 7.42, "c": 7.441, "beta": 92.73}, "sites": [["Y", "4e", 0.1377, 0.0227, 0.2699], ["Cu", "4e", 0.4229, 0.6543, 0.4637], ["Te", "4e", 0.3791, 0.1115, 0.7242], ["S", "4e", 0.0774, 0.7322, 0.4993]], "relaxed_in": "r²SCAN", "starting_structure": "a guess, made by putting other elements into another crystal's structure, and relaxing or resizing it with learned potentials"}, "ground_state": {"method": "r²SCAN", "program": "our DFT code", "energy_above_hull_meV_per_atom": 35, "magnetic_order": "none"}, "notes_on_the_results": {"notes": ["VASP then ran DD-RSH-CAM on three of the defect's structures and on the perfect cell, with the atoms held. Those are the states that were stable in r²SCAN or might become so, and the hybrid hasn't tested any other charge. The valence-band top is the perfect cell's highest level, moved by r²SCAN's step from its k-point to the true top, and the gap of 1.2 eV is DD-RSH-CAM's by our DFT code. These values leave out spin–orbit coupling, which narrows the ground state's gap by 0.10 eV. DD-RSH-CAM's share of exact exchange falls from 100% at short range to 9% at long range, which is the inverse of the crystal's electronic permittivity, and is half way between at 0.4 Å. In our tests DD-RSH-CAM gives Cu₂O its measured gap, but makes those of CuCl, CuBr and CuI 0.5 to 0.8 eV too wide.", "As the Fermi level rises through the gap, the defect's charge goes from +2 to 0. (+2/0) lies 0.60 eV above the valence-band top and 0.57 eV below the conduction-band bottom. It takes more than one electron at once, but there the charge +1 lies 0.03 eV higher, so near that a negative U isn't shown. No negative state was found to be stable in the gap.", "Counting from the valence-band top, the study from r²SCAN's energies, in HSE06's gap of 1.1 eV, has (+2/0) at 0.54 eV. That puts (+2/0) 0.59 eV below HSE06's conduction-band bottom.", "At a charge of +2, its nearest Cu (at first 2.28 Å away) moves about 0.4 Å outwards, and its nearest Y (at first 2.78 Å away) moves about 0.3 Å outwards. At a charge of 0, one Cu atom nearby moves 1.0 Å towards the site, and then has 3 Te at 2.84 to 2.95 Å, 3 Y at 2.99 to 3.13 Å and 1 Cu at 3.28 Å.", "No run was made at a negative charge, since the search stops where PBEsol shows no level of the defect's own for more electrons, so such a state isn't ruled out."]}, "run_times": {"this_property": ["Our DFT code, r²SCAN DFPT permittivity and Born charges with their ground state (16 atoms, 108 k-points, 441-point k-mesh for the density and further k-points of its own for the field's response): 9.6 min on 16 vCPUs (Intel Xeon).", "Our DFT code, RPA@r²SCAN dielectric matrix at one q-point with its ground state (16 atoms, 2 k-points, 1,452 empty bands, 150 eV screening cutoff): 50 s on 16 vCPUs (Intel Xeon).", "Our DFT code, DD-RSH-CAM single point, 2 runs (16 atoms, 54 k-points): 4.2 to 5.3 min each on 16 vCPUs (Intel Xeon).", "Our DFT code, DD-RSH-CAM's screened stand-in single point with band energies (16 atoms, 54 k-points, bands at 1 k-point): 3.5 min on 16 vCPUs (AMD EPYC).", "Our DFT code, r²SCAN single point (16 atoms, 36 k-points): 15 s on 4 vCPUs (Intel Xeon).", "Our DFT code, HSE06 single point with band energies (16 atoms, 54 k-points, bands at 1 k-point): 4.4 min on 16 vCPUs (AMD EPYC).", "Our DFT code, HSE06 single point (16 atoms, 54 k-points): 3.6 min on 16 vCPUs (AMD EPYC).", "Our DFT code, r²SCAN single point with band energies (16 atoms, 54 k-points, bands at 4 k-points): 19 s on 4 vCPUs (Intel Xeon).", "Our DFT code, r²SCAN DFPT Γ-point phonons, permittivity and Born charges with their ground state (16 atoms, 108 k-points, 441-point k-mesh for the density and further k-points of its own for the field's response): 6.4 min on 16 vCPUs (AMD EPYC).", "pydefect, finite-size charge corrections, 9 runs: 2 to 3 s each on 4 vCPUs, summing to 19 s.", "Its runs, timed or not, include those on the perfect crystal, and the semilocal search for the defect's structures."]}}